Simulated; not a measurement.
{"formula": "BaPd2In3", "space_group": "Cmcm", "property": "plasma frequency and Fermi velocity", "method": {"name": "r²SCAN", "program": "The DFT code and BoltzTraP2 26.3.1", "known_error": "In our tests on 28 metals, its plasma frequencies missed the measured ones by 13% in the median and were mostly too high, most of all in the magnets Fe and FeSn, at 1.7 and 2.6 times the measured."}, "notes": ["BoltzTraP2 interpolated the bands from 832 irreducible k-points. The sums over the Fermi surface are at 300 K, without spin–orbit coupling. The plasma frequency is Drude's, unscreened. All electrons are taken to have one mean free path λ, which isn't calculated. Correlations that make electrons heavier are left out."], "values": {"plasma_frequency_eV": 3.47, "rms_fermi_velocity_1e5_m_per_s": 4.61, "resistivity_times_mean_free_path_1e-16_ohm_m2": 20.5, "lowest_plasma_frequency_eV": 3.36, "highest_plasma_frequency_eV": 3.65, "resistivity_times_mean_free_path_along_best_axis_1e-16_ohm_m2": 18.7, "resistivity_times_mean_free_path_along_worst_axis_1e-16_ohm_m2": 21.8}, "structure": {"cell": {"a": 11.312, "b": 8.794, "c": 5.83}, "sites": [["Ba", "4c", 0, 0.1514, 0.25], ["Pd", "8e", 0.2945, 0, 0], ["In", "4c", 0, 0.5557, 0.25], ["In", "8g", 0.1918, 0.7786, 0.25]], "relaxed_in": "r²SCAN", "starting_structure": "a calculated one from the Alexandria database"}, "ground_state": {"method": "r²SCAN", "program": "dft", "energy_above_hull_meV_per_atom": 9, "magnetic_order": "none"}, "notes_on_the_results": {"notes": ["The plasma frequency is 3.65 eV along a, 3.39 along c and 3.36 along b, with a root mean square of 3.47. On their own k-mesh, these sums have 0.52 states per eV and atom at the Fermi level.", "The resistivity times λ is 18.7 × 10⁻¹⁶ Ω m² along c, 21.3 along b and 21.8 along a, with a harmonic mean of 20.5."]}, "run_times": {"this_property": ["r²SCAN single point with band energies, 7 runs (12 atoms, 180 k-points): from 13 s (bands at 54 k-points) to 36 s (bands at 832 k-points) on 16 vCPUs (AMD EPYC), summing to 3.0 min.", "BoltzTraP2, band interpolation and Boltzmann transport, 4 runs (12 atoms, 6 bands): from 4 s (54 irreducible k-points) to 6 s (832 irreducible k-points) on 4 vCPUs (Intel Xeon), summing to 19 s.", "Together these used 50 vCPU-minutes."]}}